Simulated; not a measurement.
{"material": "Fm-3m HfN(100) on Pnma TiSi(210)", "family": "joints between two conductors", "design": {"substrate": "TiSi", "film": "HfN", "fit": 1}, "method": "One abrupt interface between two stoichiometric slabs in vacuum, at 0 K, with the film strained to the substrate. Indices are on the axes of each space group's standard setting. Each crystal was relaxed beforehand in r²SCAN+rVV10 in VASP. The learned potential PET-MAD ranked its faces and endings, and with D3 chose the arrangement, and but for magnetic metals and some other magnets set the film's thinning and inner displacements and each slab's far face, which DFT holds as they are. r²SCAN+rVV10 in our DFT code (PAW, 480 eV, dipole correction) relaxed up to 6 Å on each side of the interface, and the same atoms of each slab alone, for up to three pairs of endings. The values are those of the pair with the highest work of separation less the cost of its two cuts, which is the potential's less what the bare slabs gain in DFT.", "check_against_measurements": {"summary": "The works were compared with published values for 30 pairs. The 6 pairs of solid elements, whose values rest on estimated surface energies, were 0.27 J/m² off (root mean square), but the 24 of a metal on a carbide, nitride or boride, mostly measured as liquid drops and then raised by 28% (the median by which the solid metals' calculated surface energies exceed their liquids' measured surface tensions), were 1.3 J/m² too high on average, and their differences hardly beat predicting none (1.15 against 1.26 J/m²). The work functions of 41 faces, nearly all of elements, were 0.31 eV off, and 0.11 eV too low on average. Works between other compounds, and the distance, are unchecked. About a fifth of the library was added after this comparison: most of its magnets, ordered alloys and semimetals, every crystal of over 24 atoms, and those with Pr, Nd or a noble gas.", "properties": {"work of separation": {"bar": "missed, with an error in a change of 1.18 J/m², against a bar of 0.45 and 1.44 for predicting no change", "least_change_taken_as_resolved": "1.45 J/m²"}, "contact potential": {"bar": "missed, with an error in a change of 0.41 eV, against a bar of 0.30 and 0.82 for predicting no change", "least_change_taken_as_resolved": "0.45 eV"}}}, "warnings": ["Nothing tests how far the two crystals would react in time, or whether this interface could be grown. Other faces, endings or oxygen contents can give very different values."], "substrate": {"formula": "TiSi", "space_group": "Pnma", "lattice_lengths_A": [6.5, 3.627, 4.988], "face": "(210)", "cells_in_the_ending": 1, "outer_planes_before_relaxing": "Ti₂Si₂, Ti₂Si₂ at 0.7 Å, Ti₂Si₂ at 2.5 Å", "on_the_relaxed_bare_face": "each element's outermost atom lies at a depth of 0.0 Å for Si and 0.4 Å for Ti", "bare_work_function_eV": 4.48}, "film": {"formula": "HfN", "space_group": "Fm-3m", "lattice_lengths_A": [4.514, 4.514, 4.514], "face": "(100)", "cells_in_the_ending": 1, "outer_planes_before_relaxing": "HfN, HfN at 2.3 Å", "on_the_relaxed_bare_face": "each element's outermost atom lies at a depth of 0.0 Å for N and 0.2 Å for Hf", "note": "The lattice lengths are the unstrained crystal's, and the bare levels the strained film's.", "bare_work_function_eV": 2.21}, "fit": "10 cells of HfN(100) on 2 of TiSi(210), with [021] along [1-20], in 97.2 Å² and 200 atoms; the film is strained by −1.2% and −3.5% in the plane and +0.9% along its normal", "values": {"work_of_separation_J_per_m2": 2.17, "shortest_distance_across_A": 2.46, "contact_potential_eV": -2.27}, "standard_errors": {}, "definitions": {"work_of_separation_J_per_m2": "The energy to part the interface into two relaxed slabs, with the film still strained.", "shortest_distance_across_A": "The shortest distance between an atom of the substrate and one of the film.", "contact_potential_eV": "The film's work function less the substrate's, on the bare faces that join."}, "search": ["the learned potential PET-MAD, with D3's dispersion, relaxed 32 placings, and has a work of separation of 2.10 J/m² for this one", "TiSi ends, before relaxing and in one cell of its face, in Ti₂Si₂, Ti₂Si₂ at 0.7 Å, Ti₂Si₂ at 2.5 Å", "HfN ends, before relaxing and in one cell of its face, in HfN, HfN at 2.3 Å"], "other_endings": [], "bonding": "shortest distance across 2.46 Å (N–Ti, the film's atom first); contacts within 1.17 times their covalent radii and 0.7 Å of both atoms' shortest: N–Ti 2.1 per nm² at 2.46–2.63 Å, Hf–Si 13.4 per nm² at 2.60–3.28 Å, Hf–Ti 10.3 per nm² at 2.93–3.45 Å", "structure": {"cell_A": [[0.0, 9.74, 0.0], [-9.976, 0.0, 0.0], [0.0, 0.0, 38.4]], "symbols": "Si Si Ti Ti Ti Ti Si Si Si Si Ti Ti Ti Ti Si Si Si Si Ti Ti Ti Ti Si Si Si Si Ti Ti Ti Ti Si Si Si Si Ti Ti Ti Ti Si Si Si Si Ti Ti Ti Ti Si Si Si Si Ti Ti Ti Ti Si Si Si Si Ti Ti Ti Ti Si Si Si Si Ti Ti Ti Ti Si Si Si Si Ti Ti Ti Ti Si Si Hf N Hf N Hf N Hf N Hf N Hf N Hf N Hf N Hf N Hf N Hf N Hf N Hf N Hf N Hf N Hf N Hf N Hf N Hf N Hf N Hf N Hf N Hf N Hf N Hf N Hf N Hf N Hf N Hf N Hf N Hf N Hf N Hf N Hf N Hf N Hf N Hf N Hf N Hf N Hf N Hf N Hf N Hf N Hf N Hf N Hf N Hf N Hf N Hf N Hf N Hf N Hf N Hf N Hf N Hf N Hf N Hf N Hf N Hf N Hf N", "substrate_atoms": 80, "positions_from_the_learned_potential_A": [[-3.23, 6.54, 6.91], [-4.25, 1.67, 6.91], [-4.38, 8.9, 7.34], [-3.11, 4.03, 7.35], [-0.65, 6.01, 7.77], [-1.85, 1.14, 7.76], [-1.83, 8.3, 7.62], [-0.66, 3.43, 7.62], [-3.16, 9.21, 9.49], [-4.33, 4.34, 9.49], [-4.33, 1.78, 9.58], [-3.15, 6.65, 9.58], [-0.62, 8.62, 10.09], [-1.88, 3.75, 10.09], [-1.75, 1.2, 10.27], [-0.75, 6.07, 10.27], [-3.22, 2.12, 11.88], [-4.27, 6.99, 11.88], [-4.35, 4.42, 12.03], [-3.13, 9.29, 12.03], [-0.64, 1.55, 12.52], [-1.85, 6.42, 12.52], [-1.76, 3.84, 12.65], [-0.71, 8.72, 12.63], [-3.23, 4.77, 14.22], [-4.28, 9.65, 14.27], [-4.36, 7.1, 14.48], [-3.14, 2.21, 14.45], [-0.63, 4.21, 14.98], [-1.86, 9.07, 14.87], [-1.83, 6.5, 15.0], [-0.66, 1.64, 15.02], [-3.19, 7.36, 16.91], [-4.25, 2.48, 16.93], [-4.33, 9.68, 16.74], [-3.09, 4.81, 16.64], [-0.65, 6.86, 17.08], [-1.82, 1.97, 17.12], [-1.79, 9.2, 17.36], [-0.84, 4.38, 17.71], [-8.22, 6.54, 6.91], [-9.24, 1.67, 6.91], [-9.36, 8.9, 7.34], [-8.1, 4.03, 7.35], [-5.64, 6.01, 7.77], [-6.84, 1.14, 7.76], [-6.82, 8.3, 7.62], [-5.65, 3.43, 7.62], [-8.14, 9.21, 9.49], [-9.32, 4.34, 9.49], [-9.32, 1.78, 9.58], [-8.14, 6.65, 9.58], [-5.6, 8.62, 10.09], [-6.87, 3.75, 10.09], [-6.73, 1.2, 10.27], [-5.74, 6.07, 10.27], [-8.2, 2.12, 11.88], [-9.25, 6.99, 11.88], [-9.34, 4.42, 12.03], [-8.12, 9.29, 12.03], [-5.63, 1.55, 12.52], [-6.84, 6.42, 12.52], [-6.78, 3.86, 12.64], [-5.72, 8.71, 12.66], [-8.2, 4.79, 14.34], [-9.22, 9.64, 14.27], [-9.32, 7.09, 14.46], [-8.1, 2.24, 14.48], [-5.63, 4.18, 14.88], [-6.84, 9.06, 15.02], [-6.78, 6.51, 15.15], [-5.7, 1.63, 15.14], [-8.16, 7.47, 16.94], [-9.29, 2.61, 16.84], [-9.3, 0.03, 16.77], [-8.19, 4.93, 16.97], [-5.53, 6.81, 17.43], [-6.92, 2.12, 17.47], [-6.67, 9.26, 17.7], [-5.62, 4.34, 17.33], [-9.06, 8.37, 31.27], [-1.08, 9.34, 31.49], [-1.09, 9.34, 29.09], [-9.07, 8.37, 29.1], [-9.07, 8.37, 26.82], [-1.09, 9.34, 26.82], [-1.09, 9.34, 24.55], [-9.07, 8.37, 24.59], [-9.07, 8.36, 22.31], [-1.1, 9.33, 22.22], [-1.06, 9.35, 19.87], [-9.1, 8.35, 20.13], [-6.07, 9.34, 31.27], [-8.07, 0.58, 31.49], [-8.07, 0.57, 29.09], [-6.07, 9.34, 29.1], [-6.08, 9.34, 26.82], [-8.07, 0.58, 26.82], [-8.07, 0.58, 24.54], [-6.07, 9.34, 24.59], [-6.06, 9.35, 22.3], [-8.06, 0.58, 22.19], [-8.07, 0.54, 19.9], [-5.99, 9.37, 20.2], [-3.08, 0.58, 31.27], [-5.07, 1.55, 31.49], [-5.08, 1.55, 29.09], [-3.08, 0.58, 29.1], [-3.08, 0.58, 26.82], [-5.08, 1.55, 26.82], [-5.08, 1.55, 24.56], [-3.08, 0.57, 24.58], [-3.11, 0.57, 22.3], [-5.08, 1.56, 22.22], [-5.01, 1.54, 19.63], [-3.07, 0.6, 20.17], [-8.07, 5.45, 31.27], [-0.08, 6.42, 31.49], [-0.09, 6.42, 29.09], [-8.07, 5.45, 29.1], [-8.07, 5.45, 26.82], [-0.09, 6.42, 26.82], [-0.09, 6.42, 24.54], [-8.07, 5.44, 24.56], [-8.08, 5.43, 22.27], [-0.1, 6.42, 22.19], [-0.06, 6.35, 19.89], [-8.1, 5.41, 20.04], [-5.07, 6.42, 31.27], [-7.07, 7.4, 31.49], [-7.07, 7.39, 29.09], [-5.08, 6.42, 29.1], [-5.08, 6.42, 26.82], [-7.07, 7.39, 26.82], [-7.07, 7.39, 24.53], [-5.08, 6.42, 24.52], [-5.07, 6.43, 22.21], [-7.06, 7.39, 22.17], [-7.12, 7.43, 19.84], [-5.08, 6.48, 19.86], [-2.08, 7.39, 31.27], [-4.08, 8.37, 31.49], [-4.08, 8.37, 29.09], [-2.08, 7.39, 29.1], [-2.09, 7.39, 26.82], [-4.08, 8.37, 26.82], [-4.08, 8.36, 24.57], [-2.09, 7.39, 24.56], [-2.11, 7.38, 22.25], [-4.08, 8.36, 22.23], [-4.05, 8.44, 19.59], [-2.12, 7.37, 20.09], [-7.07, 2.52, 31.27], [-9.06, 3.5, 31.49], [-9.07, 3.5, 29.09], [-7.07, 2.52, 29.1], [-7.07, 2.52, 26.82], [-9.07, 3.5, 26.82], [-9.06, 3.5, 24.54], [-7.07, 2.52, 24.53], [-7.07, 2.52, 22.24], [-9.06, 3.49, 22.18], [-9.08, 3.4, 19.64], [-7.05, 2.47, 19.88], [-4.08, 3.5, 31.27], [-6.07, 4.47, 31.49], [-6.08, 4.47, 29.09], [-4.08, 3.5, 29.1], [-4.08, 3.5, 26.82], [-6.08, 4.47, 26.82], [-6.08, 4.47, 24.52], [-4.08, 3.5, 24.57], [-4.09, 3.52, 22.27], [-6.08, 4.48, 22.17], [-6.12, 4.48, 19.85], [-4.07, 3.53, 20.12], [-1.08, 4.47, 31.27], [-3.08, 5.45, 31.49], [-3.08, 5.44, 29.09], [-1.09, 4.47, 29.1], [-1.09, 4.47, 26.82], [-3.08, 5.45, 26.82], [-3.09, 5.45, 24.57], [-1.09, 4.47, 24.59], [-1.09, 4.47, 22.32], [-3.09, 5.45, 22.24], [-3.1, 5.51, 19.49], [-1.13, 4.49, 20.16], [-0.09, 1.55, 31.27], [-2.08, 2.53, 31.49], [-2.08, 2.52, 29.09], [-0.09, 1.55, 29.1], [-0.09, 1.55, 26.82], [-2.09, 2.52, 26.82], [-2.09, 2.53, 24.55], [-0.09, 1.55, 24.58], [-0.08, 1.55, 22.31], [-2.09, 2.52, 22.21], [-2.11, 2.59, 19.97], [-0.09, 1.53, 20.14]], "relaxed_positions_A": [[-3.23, 6.54, 6.91], [-4.25, 1.67, 6.91], [-4.38, 8.9, 7.34], [-3.11, 4.03, 7.35], [-0.65, 6.01, 7.77], [-1.85, 1.14, 7.76], [-1.83, 8.3, 7.62], [-0.66, 3.43, 7.62], [-3.16, 9.21, 9.49], [-4.33, 4.34, 9.49], [-4.33, 1.78, 9.58], [-3.15, 6.65, 9.58], [-0.62, 8.62, 10.09], [-1.88, 3.75, 10.09], [-1.75, 1.2, 10.27], [-0.75, 6.07, 10.27], [-3.22, 2.12, 11.88], [-4.27, 6.99, 11.88], [-4.35, 4.42, 12.03], [-3.13, 9.29, 12.03], [-0.64, 1.55, 12.52], [-1.85, 6.42, 12.52], [-1.76, 3.85, 12.66], [-0.71, 8.73, 12.64], [-3.22, 4.81, 14.23], [-4.28, 9.69, 14.3], [-4.35, 7.13, 14.48], [-3.12, 2.25, 14.47], [-0.62, 4.26, 14.98], [-1.85, 9.13, 14.87], [-1.83, 6.56, 15.02], [-0.64, 1.68, 15.02], [-3.16, 7.43, 16.91], [-4.26, 2.54, 16.97], [-4.31, 9.75, 16.82], [-3.11, 4.88, 16.66], [-0.6, 6.92, 17.09], [-1.84, 2.07, 17.1], [-1.75, 9.28, 17.4], [-0.81, 4.42, 17.65], [-8.22, 6.54, 6.91], [-9.24, 1.67, 6.91], [-9.36, 8.9, 7.34], [-8.1, 4.03, 7.35], [-5.64, 6.01, 7.77], [-6.84, 1.14, 7.76], [-6.82, 8.3, 7.62], [-5.65, 3.43, 7.62], [-8.14, 9.21, 9.49], [-9.32, 4.34, 9.49], [-9.32, 1.78, 9.58], [-8.14, 6.65, 9.58], [-5.6, 8.62, 10.09], [-6.87, 3.75, 10.09], [-6.73, 1.2, 10.27], [-5.74, 6.07, 10.27], [-8.2, 2.12, 11.88], [-9.25, 6.99, 11.88], [-9.34, 4.42, 12.03], [-8.12, 9.29, 12.03], [-5.63, 1.55, 12.52], [-6.84, 6.42, 12.52], [-6.78, 3.86, 12.65], [-5.72, 8.72, 12.68], [-8.19, 4.82, 14.33], [-9.22, 9.68, 14.27], [-9.34, 7.13, 14.47], [-8.09, 2.27, 14.47], [-5.62, 4.23, 14.88], [-6.83, 9.11, 15.03], [-6.78, 6.56, 15.14], [-5.69, 1.68, 15.16], [-8.14, 7.54, 16.92], [-9.3, 2.67, 16.85], [-9.29, 0.09, 16.76], [-8.14, 5.0, 16.96], [-5.53, 6.88, 17.39], [-6.92, 2.17, 17.49], [-6.68, 9.3, 17.69], [-5.62, 4.39, 17.35], [-9.07, 8.35, 31.32], [-1.09, 9.33, 31.55], [-1.1, 9.32, 29.14], [-9.08, 8.35, 29.15], [-9.08, 8.35, 26.88], [-1.1, 9.32, 26.88], [-1.1, 9.32, 24.53], [-9.08, 8.35, 24.67], [-9.07, 8.34, 22.34], [-1.1, 9.31, 22.22], [-1.09, 9.32, 19.96], [-9.11, 8.34, 20.13], [-6.08, 9.32, 31.32], [-8.08, 0.56, 31.55], [-8.08, 0.56, 29.14], [-6.08, 9.32, 29.15], [-6.09, 9.32, 26.88], [-8.08, 0.56, 26.88], [-8.08, 0.56, 24.52], [-6.08, 9.33, 24.67], [-6.07, 9.32, 22.33], [-8.08, 0.56, 22.22], [-8.06, 0.53, 19.96], [-6.03, 9.34, 20.23], [-3.09, 0.56, 31.32], [-5.08, 1.53, 31.55], [-5.09, 1.53, 29.14], [-3.09, 0.56, 29.15], [-3.09, 0.56, 26.88], [-5.09, 1.53, 26.88], [-5.09, 1.53, 24.55], [-3.1, 0.55, 24.67], [-3.12, 0.56, 22.33], [-5.1, 1.54, 22.22], [-5.04, 1.5, 19.7], [-3.09, 0.57, 20.18], [-8.08, 5.43, 31.32], [-0.1, 6.4, 31.55], [-0.1, 6.4, 29.14], [-8.08, 5.43, 29.15], [-8.08, 5.43, 26.88], [-0.1, 6.4, 26.88], [-0.1, 6.4, 24.52], [-8.08, 5.43, 24.65], [-8.09, 5.41, 22.31], [-0.11, 6.4, 22.2], [-0.09, 6.34, 19.95], [-8.11, 5.39, 20.07], [-5.08, 6.4, 31.32], [-7.08, 7.38, 31.55], [-7.08, 7.37, 29.14], [-5.09, 6.4, 29.15], [-5.09, 6.4, 26.88], [-7.08, 7.38, 26.88], [-7.08, 7.37, 24.52], [-5.08, 6.4, 24.62], [-5.09, 6.42, 22.27], [-7.08, 7.36, 22.16], [-7.13, 7.41, 19.82], [-5.1, 6.45, 19.94], [-2.09, 7.38, 31.32], [-4.09, 8.35, 31.55], [-4.09, 8.35, 29.14], [-2.09, 7.38, 29.15], [-2.1, 7.38, 26.88], [-4.09, 8.35, 26.88], [-4.09, 8.35, 24.55], [-2.1, 7.37, 24.66], [-2.12, 7.36, 22.31], [-4.09, 8.34, 22.22], [-4.09, 8.4, 19.73], [-2.15, 7.34, 20.12], [-7.08, 2.51, 31.32], [-9.07, 3.48, 31.55], [-9.08, 3.48, 29.14], [-7.08, 2.51, 29.15], [-7.08, 2.51, 26.88], [-9.08, 3.48, 26.88], [-9.08, 3.48, 24.53], [-7.08, 2.51, 24.63], [-7.08, 2.5, 22.29], [-9.08, 3.47, 22.18], [-9.1, 3.4, 19.66], [-7.08, 2.47, 19.92], [-4.09, 3.48, 31.32], [-6.08, 4.46, 31.55], [-6.09, 4.45, 29.14], [-4.09, 3.48, 29.15], [-4.09, 3.48, 26.88], [-6.09, 4.45, 26.88], [-6.09, 4.46, 24.51], [-4.1, 3.48, 24.65], [-4.1, 3.5, 22.31], [-6.09, 4.46, 22.19], [-6.12, 4.46, 19.91], [-4.08, 3.51, 20.14], [-1.09, 4.45, 31.32], [-3.09, 5.43, 31.55], [-3.09, 5.43, 29.14], [-1.1, 4.45, 29.15], [-1.1, 4.45, 26.88], [-3.09, 5.43, 26.88], [-3.09, 5.43, 24.56], [-1.1, 4.45, 24.67], [-1.1, 4.46, 22.35], [-3.11, 5.43, 22.25], [-3.11, 5.46, 19.54], [-1.14, 4.46, 20.19], [-0.1, 1.53, 31.32], [-2.09, 2.51, 31.55], [-2.1, 2.5, 29.14], [-0.1, 1.53, 29.15], [-0.1, 1.53, 26.88], [-2.1, 2.51, 26.88], [-2.09, 2.5, 24.54], [-0.09, 1.53, 24.67], [-0.1, 1.54, 22.34], [-2.1, 2.5, 22.22], [-2.12, 2.55, 20.0], [-0.09, 1.52, 20.14]], "largest_force_eV_per_A": 0.056}, "run_times": ["structure search with the learned potential PET-MAD and D3 (200 atoms): 299 s on 16 vCPUs (AMD EPYC).", "r²SCAN+rVV10 relaxation of a slab in our DFT code, 3 runs (80 to 200 atoms): 47 to 520 s each on 16 vCPUs (AMD EPYC, Intel Xeon).", "r²SCAN+rVV10 single point of a slab in our DFT code (200 atoms): 464 s on 60 vCPUs (Intel Xeon).", "r²SCAN+rVV10 single point of a slab in our DFT code, 2 runs (80 to 120 atoms): 58 to 77 s each on 16 vCPUs (AMD EPYC)."]}